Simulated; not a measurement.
{"formula": "Y3IrAg2In3", "space_group": "P-62m", "property": "Mössbauer parameters", "of": {"nucleus": "193Ir"}, "method": {"name": "r²SCAN", "program": "dft", "known_error": "These runs use's own PAW data, which differ from the ground state's."}, "notes": ["Spin–orbit coupling is left out, which can move the gradients at and beside Ir and In. In our tests it moved some heavy elements' by next to nothing, and Bi's in Bi₂Se₃ by over half."], "values": {"sites": {"Ir": {"isomer_shift_mm_per_s": 0.44, "quadrupole_splitting_mm_per_s": 2.18, "Vzz_1e21_V_per_m2": 14.1, "asymmetry": 0, "Vzz_axis": "along c"}}}, "structure": {"cell": {"a": 7.666, "c": 4.004}, "sites": [["Y", "3f", 0.3915, 0, 0], ["Ir", "1a", 0, 0, 0], ["Ag", "2d", "1/3", "2/3", 0.5], ["In", "3g", 0.7452, 0, 0.5]], "relaxed_in": "r²SCAN", "starting_structure": "a calculated one from the Open Quantum Materials Database"}, "ground_state": {"method": "r²SCAN", "program": "dft", "energy_above_hull_meV_per_atom": 25, "magnetic_order": "none"}, "notes_on_the_results": {"notes": ["The parameters are for atoms at rest. Velocities are for the γ ray of 73 keV. The splitting has the sign of eQVzz, for the ground level's tabulated quadrupole moment Q of +751 mb (Stone, IAEA, INDC(NDS)-0833, 2021).", "By Löwdin's projections in the DFT code, Ir's d orbitals hold 8.18 electrons, and dxy + dx²−y² − (dxz + dyz)/2 − dz² is +0.06, with z along the axis of Vzz. These counts move charge from anions to cations, so they compare only between sites with like neighbours, and to about 0.03 electron. A positive imbalance makes Vzz more positive, but uneven p orbitals, which aren't counted, often outweigh it.", "The isomer shift is against Ir metal, from the density at the nucleus by a straight line that is fitted to the measured shifts of 7 sites. So few sites make the known error itself unsure, and five of them are complex ions, which we calculated in salts of our own choice."]}, "run_times": {"this_property": ["r²SCAN single point with electric field gradients (9 atoms, 2,420 k-points): 2.2 min on 4 vCPUs (Intel Xeon).", "r²SCAN single point with electric field gradients on a coarser k-mesh as a check (9 atoms, 1,296 k-points): 52 s on 4 vCPUs (Intel Xeon).", "r²SCAN single point (9 atoms, 588 k-points): 44 s on 4 vCPUs (AMD EPYC).", "Together these used 15 vCPU-minutes."]}}